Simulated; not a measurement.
{"formula": "SbSeCl", "space_group": "Pnma", "property": "refractive index and optical absorption", "method": {"name": "r²SCAN+rVV10 by independent particles, moved to HSE06's gap, without excitons, local fields, phonons or spin–orbit coupling", "program": "dft", "known_error": "In our tests on 54 crystals with direct gaps over 1.2 eV, it missed the refractive index measured below the gap by 3% on average, while Abbe numbers were about a quarter too high, and absorption near the edge was often only half the measured."}, "notes": ["Local fields would lower the index and the absorption most for light polarised perpendicular to its chains. If p, d or f levels of Sb form a band edge, spin–orbit coupling mixes them, which can brighten a weak or forbidden transition, though not one that parity forbids.", "The onsets share the error of HSE06's gap. In our tests on 150 semiconductors to which it gave 1 to 4 eV, HSE06 missed the measured gap by 0.3 eV on average, and was up to about 1 eV too narrow in ionic ones.", "Coordinates of k are in the reciprocal axes of the conventional cell.", "The remaining notes are on the crystal's structure and ground state.", "The gap in r²SCAN+rVV10 is typically 20 to 30% too narrow, by our tests."], "caution": "Some of these results are doubtful; see the notes after them.", "structure": {"cell": {"a": 8.383, "b": 4.036, "c": 9.299}, "sites": [["Sb", "4c", 0.1817, 0.25, 0.0802], ["Se", "4c", 0.0267, 0.25, 0.8338], ["Cl", "4c", 0.1537, 0.25, 0.4323]], "relaxed_in": "r²SCAN+rVV10", "starting_structure": "a calculated one from the Open Quantum Materials Database"}, "values": {"refractive_index_at_long_wavelengths": 2.89, "electronic_permittivity": 8.36, "refractive_index_at_589_nm": 3.23, "refractive_index_at_589_nm_by_polarisation": {"along a": 3.16, "along b": 3.48, "along c": 3.04}, "birefringence_at_long_wavelengths": 0.315, "birefringence_at_589_nm": 0.44, "abbe_number": null, "onset_of_direct_absorption_at_1_per_μm_eV": 2.31, "onset_above_band_gap_eV": 0.17, "onset_of_direct_absorption_at_10_per_μm_eV": 2.99, "direct_absorption_at_589_nm_per_μm": 0, "efficiency_of_an_ideal_solar_cell_0.5_μm_thick_by_direct_absorption_percent": 13.9}, "ground_state": {"method": "r²SCAN+rVV10", "program": "dft", "energy_above_hull_meV_per_atom": 0, "magnetic_order": "none"}, "notes_on_the_results": {"notes": ["Every transition is moved up by 0.42 eV, which makes the least direct gap 2.21 eV, as in HSE06. The band gap in HSE06 is 2.14 eV, and without phonons nothing is absorbed between the two.", "The transition across r²SCAN+rVV10's least direct gap, at a point near k = (0.39, 0, 0.36), is weak: its Kane energy 2|p|²/m is 0.05 eV, as a mean over polarisations (0.10 along a, 0.00 along b and 0.05 along c). The first transition at that point whose mean Kane energy is 1 eV or more lies 0.75 eV higher.", "The polarisations' onsets lie close together: their spread, from where one reaches 1 per μm to where all do, is 0.08 eV.", "Up to 9 eV, the mean ε₂, smoothed by 0.1 eV, has a peak of 19 at 4.5 eV.", "The mean index rises by 0.3096 from 656 to 486 nm, for an Abbe number of 7.2, which doesn't count, since the crystal absorbs at or near those wavelengths.", "Sunlight (AM1.5G) offers 11.7 mA/cm² above the band gap of 2.14 eV, of which a film 500 nm thick on a mirror, with no reflection at its front, absorbs 8.3 by direct transitions. With only the radiative loss of a perfect absorber with that gap, a film's efficiency would be 13.9%.", "Spin–orbit coupling, which is left out, narrows the least direct gap by 0.12 eV, and may move the onsets by as much. The absorption at 589 nm could then be much stronger.", "The remaining notes are on the crystal's structure and ground state.", "The crystal's relaxation moved far from the starting structure."]}, "run_times": {"this_property": ["HSE06 single point with band energies (12 atoms, 32 k-points, bands at 2 k-points): 16 s on 16 vCPUs (AMD EPYC).", "r²SCAN+rVV10 single point with independent-particle optics (12 atoms, 60 k-points, 30-point k-mesh for the optics, 133 bands, k·p interpolation between the k-points): 83 s on 4 vCPUs (Intel Xeon).", "r²SCAN+rVV10 single point with independent-particle optics (12 atoms, 60 k-points, 1 k-point for the optics, 22 empty bands): 47 s on 4 vCPUs (Intel Xeon).", "Together these used 13 vCPU-minutes."]}}